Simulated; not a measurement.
{"formula": "Rb2SbBr6", "space_group": "Fm-3m", "property": "optical response and colour of a metal", "method": {"name": "r²SCAN+rVV10", "program": "dft", "known_error": "In our tests on 21 metals, its reflectance near 633 nm missed the measured one by 4 percentage points in the median, but by 19 to 28 in copper, TiN and AuAl₂, and in an earlier test by 38 in VN."}, "notes": ["The spectrum is that of independent particles, without local fields or spin–orbit coupling. The free electrons' damping isn't calculated, but taken as 0.1 eV. The transitions between bands are smeared by 0.1 eV, and their lifetimes, which would smooth peaks and dips, are left out.", "A reflectance is a flat surface's at normal incidence, and the colour is that of its mirror reflection in daylight. They and ε are means over polarisations. The film is free-standing and has that mean ε, and the sunlight is AM1.5G. The sphere is far smaller than the wavelength, and a value for a range is a mean over photon energy.", "The lowest plasmon is taken as the first energy at which ε₁ rises through zero with an ε₂ under 2, or under 5 if that zero is sharp. The strongest peak of energy loss can lie far higher."], "caution": "The crystal's structure or ground state is in some doubt; see the notes after the results.", "structure": {"cell": {"a": 10.608}, "sites": [["Rb", "8c", 0.25, 0.25, 0.25], ["Sb", "4a", 0, 0, 0], ["Br", "24e", 0.2525, 0, 0]], "relaxed_in": "r²SCAN+rVV10", "starting_structure": "a measured one from the Crystallography Open Database"}, "values": {"unscreened_plasma_energy_of_free_electrons_eV": 1.55, "lowest_plasmon_eV": 0.74, "interband_onset_eV": 2.04, "width_of_clear_window_above_plasmon_eV": 1.3, "reflectance_percent": {"450 nm": 14, "550 nm": 10, "633 nm": 12, "650 nm": 12}, "permittivity_at_633_nm": {"ε1": 4.2, "ε2": 0.93}, "interband_ε2": {"0.5 eV": 0.0, "0.75 eV": 0.0, "1 eV": 0.0, "1.25 eV": 0.0, "1.5 eV": 0.12, "2 eV": 0.96, "3 eV": 1.5, "5 eV": 3.1}, "colour_CIELAB": {"L*": 40, "a*": 7, "b*": -7, "C*": 10}, "sunlight_absorbed_by_an_opaque_piece_percent": 87, "daylight_through_a_10_nm_film_percent": 90, "absorption_of_a_small_sphere_in_water_um2_per_um3": {"400 to 700 nm": 3.1, "700 to 1350 nm": 0.75}, "mean_interband_ε2_from_800_to_2500_nm": 0.01}, "ground_state": {"method": "r²SCAN+rVV10", "program": "dft", "energy_above_hull_meV_per_atom": 0, "magnetic_order": "none"}, "notes_on_the_results": {"notes": ["With the transitions between bands, the lowest plasmon lies at 0.74 eV, where the mean ε₁ rises through zero and ε₂, with the free electrons' part, is 0.58.", "Up to 8 eV, the mean ε₂ of the transitions between bands has local peaks of 1.0 at 2.1 eV, 1.4 at 3.1 eV, 4.9 at 4.8 eV and 4.7 at 5.8 eV. It first reaches 1 at 2.04 eV. It stays under 1 from the plasmon up to 2.04 eV, which is a clear window of 1.30 eV.", "Between 0.5 and 5 eV, a small sphere of it in water absorbs with its most prominent peak at 0.55 eV, where its cross-section for each volume is 42 μm² per μm³ and ε is −3.4 + 1.4i. The sphere's plasmon needs ε₁ near −3.5 and a small ε₂.", "The remaining notes are on the crystal's structure and ground state.", "The crystal's relaxation began in space group I4_1/amd with 36 atoms in the primitive cell, and ended within 0.03 Å of the higher symmetry of space group Fm-3m.", "By the formula's charges, its Sb has a partly filled s shell, so in the real crystal those ions may split into two valences and open a gap. In our tests BaBiO₃, SrBiO₃ and BiO₂ were metals with one Bi site, but had gaps in lower forms with two."]}, "run_times": {"this_property": ["r²SCAN+rVV10 single point with independent-particle optics (9 atoms, 6×6×6 k-mesh, 118 bands, k·p interpolation between the k-points): 44 s on 4 vCPUs (AMD EPYC)."]}}